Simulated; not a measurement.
{"formula": "InTe", "space_group": "R-3m", "property": "effective masses", "method": {"name": "r²SCAN+rVV10 without spin–orbit coupling or phonons, as the bare bands' conductivity masses, averaged over each edge's carriers at 300 K", "program": "The DFT code and BoltzTraP2 26.3.1", "known_error": "In our tests against HSE06 with spin–orbit coupling, r²SCAN's mean masses were 8% off for the electrons of 12 semiconductors and 13% off for the holes of nine, which were mostly too light."}, "notes": ["A carrier's mass is the harmonic mean over directions.", "The distance to the next band is the least at one k-point, among the states within 0.1 eV of the edge.", "Spin–orbit coupling on its heavy atoms can change the masses markedly.", "Coordinates of k are in the reciprocal axes of the conventional cell.", "The remaining notes are on the crystal's structure and ground state.", "Without spin–orbit coupling, a narrow gap in r²SCAN+rVV10 of a compound of Sb, Te, Hg or Tl can be too wide as well as too narrow."], "caution": "Some of these results are doubtful; see the notes after them.", "structure": {"cell": {"a": 4.317, "c": 26.71}, "sites": [["In", "6c", 0, 0, 0.052], ["Te", "6c", 0, 0, 0.2298]], "relaxed_in": "r²SCAN+rVV10", "starting_structure": "a calculated one from the Alexandria database"}, "values": {"electron_mass_mₑ": 0.26, "electron_masses_by_direction_mₑ": {"in the ab plane": 0.29, "along c": 0.22}, "electron_density_of_states_mass_mₑ": 0.59, "effective_density_of_conduction_states_at_300_K_per_cm3": 1.1e+19, "conduction_bottom_at": "zone-boundary point k = (0.5, 0, 0.5)", "distance_to_the_next_conduction_band_eV": 1.25, "hole_mass_mₑ": 0.25, "hole_masses_by_direction_mₑ": {"in the ab plane": 1.1, "along c": 0.097}, "hole_density_of_states_mass_mₑ": 0.47, "effective_density_of_valence_states_at_300_K_per_cm3": 8.2e+18, "valence_top_at": "zone-boundary point k = (0, 0, 1.5)", "distance_to_the_next_valence_band_eV": 0.99}, "measured": ["Measured on InTe (tetragonal, I4/mcm): electron mass 0.09 m_e.", "Measured on InTe (tetragonal, I4/mcm): hole mass 0.26 m_e.", "Measured on InTe (I4/mcm): hole mass 0.2 m_e (in the basal plane, ARPES).", "Measured on InTe (I4/mcm): hole mass 2 m_e (along c, ARPES)."], "ground_state": {"method": "r²SCAN+rVV10", "program": "dft", "energy_above_hull_meV_per_atom": 0, "magnetic_order": "none"}, "notes_on_the_results": {"notes": ["HSE06 puts the conduction bottom at zone-boundary point k = (0, 0, 1.5), so the electrons' masses may differ from these."]}, "run_times": {"this_property": ["r²SCAN+rVV10 single point with band energies, 3 runs (4 atoms, 196 k-points): from 7 s (bands at 49 k-points) to 15 s (bands at 227 k-points) on 4 vCPUs (AMD EPYC), summing to 34 s.", "r²SCAN+rVV10 single point with band energies, 3 runs (4 atoms, 196 k-points): from 7 s (bands at 257 k-points) to 7 s (bands at 320 k-points) on 16 vCPUs (AMD EPYC), summing to 21 s.", "BoltzTraP2, band interpolation and Boltzmann transport (4 atoms, 2 bands, 653 irreducible k-points): 28 s on 4 vCPUs (Intel Xeon).", "Together these used 9.7 vCPU-minutes."]}}